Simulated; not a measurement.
{"formula": "MgHfNb2N4", "space_group": "P2/m", "property": "band gap", "method": {"name": "HSE06, without phonons or spin–orbit coupling", "program": "dft", "known_error": "In our tests HSE06 closed several narrow gaps, of up to 0.3 eV, and an optical one of 0.75 eV. A zero can also be false where the real crystal has a lower symmetry."}, "notes": ["The calculation keeps the crystal's symmetry, so it could miss a gap that needs orbitals or charges to order, or atoms to pair."], "values": {"band_gap_eV": 0.0}, "structure": {"cell": {"a": 5.323, "b": 3.104, "c": 5.5, "beta": 108.8}, "sites": [["Mg", "1a", 0, 0, 0], ["Hf", "1e", 0.5, 0.5, 0], ["Nb", "1f", 0, 0.5, 0.5], ["Nb", "1g", 0.5, 0, 0.5], ["N", "2m", 0.2468, 0, 0.7569], ["N", "2n", 0.2476, 0.5, 0.2473]], "relaxed_in": "r²SCAN", "starting_structure": "a calculated one from the Alexandria database"}, "ground_state": {"method": "r²SCAN", "program": "dft", "energy_above_hull_meV_per_atom": 100, "band_gap_eV": 0.0, "band_gap_with_spin_orbit_eV": 0.0, "magnetic_order": "none"}, "run_times": {"this_property": ["HSE06 single point with band energies (8 atoms, 180 k-points, bands at 11 k-points): 15 s on 16 vCPUs (AMD EPYC).", "HSE06 single point (8 atoms, 180 k-points): 12 s on 16 vCPUs (AMD EPYC).", "Together these used 7.2 vCPU-minutes."]}}